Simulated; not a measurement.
{"material": "amorphous SiO₂/largely crystalline HfO₂ with an oxide layer of 75% Ca and 25% Ti", "family": "dipole layers between amorphous silica and largely crystalline hafnia", "design": {"dopant": "Ti", "codopant": "Ca", "share": 75}, "added_cations_1e14_per_cm2": {"Ca": 5.44, "Ti": 1.81}, "method": "Learned potentials made this structure. NEP89 quenched the two films, and PET-MAD relaxed them, and then, with every mass set to 25 u, melted the middle of the stack at 5000 K, held it at 3200 K for 4.5 ps, cooled it to 1400 K in 9 ps and then to 100 K, and relaxed it. r²SCAN at 500 eV (PAW, Γ point, dipole correction) then relaxed it for up to 12 steps, towards 0.12 eV/Å. Atoms tagged 0 stayed where the potentials put them, and those tagged 2 moved as one body. The undoped stacks' and crystalline oxides' values were calculated beforehand in the DFT code, with the same PAW files. A threshold shift is the vacuum step of a blank, which is the same stack with a layer of HfO₂, less this stack's.", "check_against_measurements": "This method missed its check: for six elements, differences between mean shifts were 0.32 V off, where 0.25 was allowed and predicting no change gives 0.44. That supports a large change's direction, and not its size. The other quantities are unchecked. No measured shift was compared for Ca. Measured with Ti alone, in other stacks: about +0.25 V for 1 nm of its oxide (Maeng et al., Applied Physics Letters 96, 082905, 2010).", "limits": "There is no silicon channel, gate metal or fixed charge, and the layer was put at the interface by hand. The potentials have no explicit long-range electrostatics. PET-MAD's energies favour large dipoles more than r²SCAN's do, so it probably exaggerates differences between layers. The slab's free faces can set its gap. The melt's height is fixed by an assumed volume for each oxide, which the added thickness mostly repeats.", "note": "This is one small glass. Its step scatters from glass to glass by 0.6 to 1.2 V, depending on the layer, so only the mean of many is a prediction. A state's shares are as the DFT code divides it among the atoms, and another division would give other shares.", "zero_of_the_shifts": "The blank only adds HfO₂ to HfO₂, which should shift nothing, yet its vacuum step lies 0.26 ± 0.05 V from that of the stack with no layer, for an unknown cause. So the zero of these shifts is unsure by about that much, and those from the blank were mostly more negative than the measured ones.", "threshold_shift_of_all_cells_V": {"mean": -0.563, "standard_error": 0.072, "cells": 128, "mean_from_the_stack_with_no_layer": -0.298}, "r2SCAN": {"vacuum_step_hafnia_less_silica_eV": -1.746, "slab_gap_eV": 3.398, "highest_filled_state_shares": {"O": 0.95, "Si": 0.04, "Hf": 0.0, "Ti": 0.0, "Ca": 0.01}, "lowest_empty_state_shares": {"O": 0.19, "Si": 0.01, "Hf": 0.01, "Ti": 0.77, "Ca": 0.01}, "threshold_shift_V": 0.043, "largest_force_left_eV_per_angstrom": 0.051, "dopants": {"Ca": {"effective_coordination_number": 4.56, "oxygen_bond_angstrom": 2.322, "share_of_its_oxygens_on_Si": 0.47, "share_of_its_oxygens_on_Hf": 0.58}, "Ti": {"effective_coordination_number": 4.17, "oxygen_bond_angstrom": 1.842, "share_of_its_oxygens_on_Si": 0.62, "share_of_its_oxygens_on_Hf": 0.12}}, "Si_O_Si_bridges": 42, "oxygens_on_one_Si": 12, "O_O_bonds": 0}, "structure_from_the_learned_potentials": {"cell_angstrom": [10.5, 10.5, 29.0], "elements": "O O O O O Si Si Si Si O Si Si O O O O O O O O Si Si O O Si Si O O O O Si O O Si Si O O Si O O Si Si Si Si O Si O O O O O O Si Si O O O Si O O O O O Si O O O O O Si O O Hf O Hf Hf Hf Hf O O O O O O O O O O O Hf O O O O O O O O O O O O O O Hf Hf Hf O O O O O Hf Hf Hf O O O O O Hf Hf Hf Hf Hf Hf O Hf O Hf Hf O O O O O Hf Hf O O Hf O O O O Ti O Ca Ti O Ca O O O Ca O Ca O Ca O O Ca", "tags": "011010011110010011100101011000111100001111111011100001110000000000111001221111211121211221222121121212211212212121211212122122221122111121222112111111111111111111", "positions_angstrom": [[1.5, 6.109, 8.768], [0.402, 0.919, 11.926], [7.556, 6.673, 16.443], [9.453, 1.032, 5.441], [0.864, 5.654, 12.221], [4.208, 8.184, 6.446], [9.647, 2.476, 6.236], [8.796, 7.657, 16.254], [0.839, 7.257, 11.89], [4.083, 9.547, 10.933], [8.036, 4.561, 9.628], [3.072, 6.487, 8.634], [7.533, 4.379, 8.137], [0.17, 3.29, 16.197], [8.498, 3.562, 5.822], [2.8, 2.696, 7.76], [2.039, 1.474, 9.928], [0.465, 3.335, 11.047], [4.815, 7.568, 12.521], [9.347, 2.106, 7.799], [7.524, 4.675, 6.551], [10.452, 4.311, 12.241], [7.769, 8.031, 7.88], [4.346, 1.984, 14.309], [6.704, 9.218, 7.909], [10.484, 6.548, 9.088], [9.015, 9.657, 12.288], [3.265, 4.152, 5.676], [8.193, 6.123, 6.166], [9.105, 8.671, 5.64], [1.426, 2.036, 11.289], [2.908, 4.182, 14.204], [9.227, 0.437, 9.927], [7.08, 2.221, 11.305], [9.963, 10.041, 5.952], [0.976, 9.902, 5.433], [5.645, 8.907, 6.724], [2.952, 1.328, 8.624], [6.034, 1.033, 10.922], [1.808, 1.733, 14.604], [7.265, 4.876, 12.248], [3.83, 7.936, 11.345], [9.379, 0.52, 11.514], [2.936, 2.608, 13.824], [9.498, 5.29, 9.449], [2.338, 2.895, 6.203], [7.848, 2.996, 10.105], [3.75, 6.86, 10.079], [7.104, 5.403, 10.688], [3.351, 7.867, 7.799], [0.69, 3.065, 6.071], [9.98, 10.101, 7.574], [4.397, 5.188, 6.314], [5.151, 10.405, 10.088], [6.034, 9.246, 9.382], [6.484, 3.387, 12.29], [5.934, 4.643, 6.111], [2.359, 10.478, 6.048], [3.961, 5.355, 7.882], [3.424, 9.337, 5.626], [2.252, 0.192, 7.68], [2.692, 1.472, 5.453], [4.458, 0.77, 8.888], [8.807, 7.499, 6.773], [10.143, 7.243, 7.636], [4.354, 6.725, 5.699], [0.027, 7.451, 10.466], [8.887, 4.653, 12.233], [8.296, 1.547, 12.141], [9.003, 0.622, 8.356], [7.481, 0.161, 7.926], [2.263, 7.952, 11.813], [3.911, 4.92, 23.138], [5.061, 3.169, 23.563], [7.895, 8.404, 19.44], [5.577, 3.172, 18.103], [0.275, 6.575, 18.184], [0.174, 10.19, 18.305], [10.311, 3.179, 23.567], [9.266, 10.07, 19.692], [1.548, 6.628, 19.895], [1.556, 3.152, 19.795], [2.619, 3.177, 23.514], [10.199, 6.79, 16.134], [5.382, 4.92, 21.749], [1.601, 1.248, 17.847], [9.297, 6.808, 19.521], [5.381, 8.422, 21.747], [10.308, 10.178, 23.562], [5.604, 10.319, 17.948], [7.866, 10.176, 23.513], [7.908, 8.426, 21.555], [5.382, 1.424, 21.744], [6.888, 1.391, 17.868], [2.616, 10.174, 23.51], [4.908, 6.638, 15.86], [1.585, 5.012, 17.837], [2.66, 1.429, 21.555], [5.325, 10.14, 16.011], [2.659, 8.428, 21.55], [8.405, 8.522, 14.918], [5.058, 10.173, 23.56], [5.056, 6.671, 23.562], [4.001, 6.913, 19.018], [5.635, 6.492, 17.633], [1.247, 10.179, 22.037], [2.941, 1.449, 19.377], [7.91, 4.925, 21.558], [10.307, 6.675, 23.563], [6.363, 8.428, 18.052], [7.864, 6.679, 23.513], [6.882, 4.849, 18.02], [6.5, 3.173, 22.037], [8.155, 1.415, 19.467], [1.25, 3.179, 22.039], [1.473, 10.205, 19.916], [6.806, 6.65, 19.927], [7.911, 1.428, 21.556], [6.75, 10.213, 19.887], [7.868, 3.176, 23.514], [3.01, 4.938, 19.315], [3.909, 8.422, 23.136], [9.159, 8.426, 23.141], [8.178, 4.951, 19.512], [6.496, 6.672, 22.038], [9.162, 4.925, 23.142], [2.615, 6.678, 23.506], [3.914, 1.422, 23.138], [1.36, 8.438, 17.957], [0.216, 3.124, 18.23], [6.498, 10.174, 22.037], [0.131, 8.428, 21.751], [4.041, 3.167, 19.658], [6.775, 3.115, 19.88], [9.551, 4.856, 17.956], [3.931, 9.992, 19.131], [9.163, 1.428, 23.142], [2.749, 8.391, 19.476], [0.132, 1.431, 21.751], [2.66, 4.922, 21.553], [1.245, 6.676, 22.034], [9.293, 3.148, 19.725], [4.284, 1.541, 17.76], [0.13, 4.927, 21.749], [9.594, 1.389, 17.937], [9.752, 9.257, 13.888], [0.24, 7.86, 13.282], [8.143, 4.375, 16.016], [10.313, 2.119, 14.842], [2.674, 2.387, 12.223], [4.983, 4.666, 14.694], [9.14, 8.637, 17.559], [8.561, 2.319, 14.887], [0.197, 3.614, 13.666], [6.437, 1.48, 15.016], [6.81, 5.638, 13.562], [3.235, 0.687, 15.916], [6.104, 3.365, 16.119], [1.211, 5.11, 15.162], [10.331, 0.097, 14.899], [4.344, 4.784, 17.791], [6.051, 7.76, 14.318]]}, "structure_after_r2SCAN": {"cell_angstrom": [10.5, 10.5, 29.0], "elements": "O O O O O Si Si Si Si O Si Si O O O O O O O O Si Si O O Si Si O O O O Si O O Si Si O O Si O O Si Si Si Si O Si O O O O O O Si Si O O O Si O O O O O Si O O O O O Si O O Hf O Hf Hf Hf Hf O O O O O O O O O O O Hf O O O O O O O O O O O O O O Hf Hf Hf O O O O O Hf Hf Hf O O O O O Hf Hf Hf Hf Hf Hf O Hf O Hf Hf O O O O O Hf Hf O O Hf O O O O Ti O Ca Ti O Ca O O O Ca O Ca O Ca O O Ca", "tags": "011010011110010011100101011000111100001111111011100001110000000000111001221111211121211221222121121212211212212121211212122122221122111121222112111111111111111111", "positions_angstrom": [[1.5, 6.109, 8.768], [0.376, 0.77, 11.965], [7.702, 6.08, 16.476], [9.453, 1.032, 5.441], [0.951, 5.493, 12.187], [4.208, 8.184, 6.446], [9.647, 2.476, 6.236], [8.907, 7.087, 16.208], [0.854, 7.094, 11.867], [4.055, 9.515, 10.918], [8.097, 4.492, 9.607], [3.072, 6.487, 8.634], [7.533, 4.379, 8.137], [0.212, 2.739, 16.179], [8.498, 3.562, 5.822], [2.8, 2.696, 7.76], [1.991, 1.381, 9.896], [0.501, 3.183, 11.094], [4.766, 7.568, 12.552], [9.347, 2.106, 7.799], [7.524, 4.675, 6.551], [10.531, 4.156, 12.304], [7.769, 8.031, 7.88], [4.462, 1.433, 14.198], [6.704, 9.218, 7.909], [10.479, 6.502, 9.069], [8.95, 9.531, 12.312], [3.265, 4.152, 5.676], [8.193, 6.123, 6.166], [9.105, 8.671, 5.64], [1.425, 1.861, 11.3], [3.136, 3.734, 14.231], [9.234, 0.369, 9.926], [7.093, 2.155, 11.284], [9.963, 10.041, 5.952], [0.976, 9.902, 5.433], [5.645, 8.907, 6.724], [2.952, 1.328, 8.624], [6.017, 0.999, 10.912], [1.925, 1.369, 14.587], [7.361, 4.809, 12.234], [3.808, 7.91, 11.348], [9.35, 0.383, 11.522], [3.088, 2.18, 13.79], [9.562, 5.187, 9.392], [2.338, 2.895, 6.203], [7.877, 2.932, 10.089], [3.755, 6.838, 10.08], [7.224, 5.356, 10.692], [3.351, 7.867, 7.799], [0.69, 3.065, 6.071], [9.98, 10.101, 7.574], [4.397, 5.188, 6.314], [5.128, 10.377, 10.082], [6.024, 9.229, 9.376], [6.531, 3.336, 12.273], [5.934, 4.643, 6.111], [2.359, 10.478, 6.048], [3.961, 5.355, 7.882], [3.424, 9.337, 5.626], [2.252, 0.192, 7.68], [2.692, 1.472, 5.453], [4.458, 0.77, 8.888], [8.807, 7.499, 6.773], [10.143, 7.243, 7.636], [4.354, 6.725, 5.699], [-0.008, 7.338, 10.486], [8.969, 4.53, 12.304], [8.282, 1.44, 12.112], [9.003, 0.622, 8.356], [7.481, 0.161, 7.926], [2.231, 7.885, 11.796], [4.024, 4.284, 23.086], [5.174, 2.533, 23.51], [7.997, 7.794, 19.387], [5.679, 2.568, 18.027], [0.365, 5.978, 18.163], [0.272, 9.566, 18.27], [10.424, 2.542, 23.514], [9.366, 9.449, 19.66], [1.648, 6.005, 19.848], [1.66, 2.53, 19.743], [2.732, 2.54, 23.461], [10.3, 6.205, 16.085], [5.494, 4.284, 21.696], [1.694, 0.633, 17.79], [9.398, 6.205, 19.502], [5.493, 7.786, 21.694], [10.42, 9.542, 23.509], [5.695, 9.71, 17.864], [7.978, 9.54, 23.46], [8.02, 7.79, 21.502], [5.495, 0.787, 21.692], [6.986, 0.774, 17.77], [2.729, 9.537, 23.457], [5.009, 6.118, 15.868], [1.71, 4.428, 17.777], [2.773, 0.792, 21.502], [5.411, 9.523, 15.912], [2.771, 7.791, 21.497], [8.464, 8.066, 14.969], [5.171, 9.536, 23.507], [5.168, 6.034, 23.509], [4.109, 6.298, 18.999], [5.762, 5.884, 17.61], [1.359, 9.542, 21.984], [3.045, 0.824, 19.305], [8.022, 4.288, 21.505], [10.42, 6.039, 23.51], [6.453, 7.832, 18.011], [7.977, 6.043, 23.46], [7.013, 4.209, 17.976], [6.612, 2.536, 21.985], [8.236, 0.789, 19.408], [1.362, 2.543, 21.986], [1.582, 9.583, 19.866], [6.906, 6.024, 19.86], [8.024, 0.792, 21.504], [6.841, 9.607, 19.822], [7.981, 2.54, 23.461], [3.116, 4.327, 19.263], [4.021, 7.785, 23.083], [9.272, 7.789, 23.088], [8.289, 4.336, 19.471], [6.608, 6.036, 21.985], [9.275, 4.289, 23.089], [2.728, 6.041, 23.453], [4.027, 0.786, 23.085], [1.466, 7.819, 17.912], [0.308, 2.478, 18.205], [6.61, 9.538, 21.984], [0.243, 7.791, 21.698], [4.141, 2.536, 19.581], [6.865, 2.471, 19.823], [9.691, 4.25, 17.962], [4.032, 9.372, 19.054], [9.276, 0.791, 23.089], [2.858, 7.773, 19.423], [0.245, 0.795, 21.698], [2.773, 4.286, 21.5], [1.357, 6.04, 21.981], [9.388, 2.515, 19.686], [4.378, 0.925, 17.663], [0.243, 4.29, 21.696], [9.684, 0.764, 17.908], [9.68, 8.96, 13.875], [0.211, 7.647, 13.254], [8.332, 3.817, 16.022], [10.422, 1.7, 14.724], [2.723, 2.089, 12.204], [5.229, 4.227, 14.549], [9.266, 8.03, 17.541], [8.663, 1.821, 14.786], [0.283, 3.382, 13.7], [6.54, 0.956, 14.988], [6.842, 5.567, 13.515], [3.301, 0.112, 15.783], [6.217, 2.84, 16.038], [1.445, 4.549, 15.319], [10.44, -0.298, 14.882], [4.466, 4.19, 17.766], [5.96, 7.528, 14.391]]}, "run_times": ["melt and quench of 2 cells with the learned potential PET-MAD, 64 runs (162 atoms): 3,599 to 6,695 s each on 4 vCPUs (AMD EPYC, Intel Xeon).", "r²SCAN relaxation, 128 runs (162 atoms): 122 to 796 s each on 16 vCPUs (AMD EPYC, Intel Xeon).", "HSE06 single point, 4 runs (162 atoms): 448 to 781 s each on 16 vCPUs (AMD EPYC, Intel Xeon)."]}